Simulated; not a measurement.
{"formula": "LaNbO4", "space_group": "P2/c", "property": "elastic stiffness", "method": {"name": "r²SCAN, from the stresses under strains of about 1% with the atoms relaxed, at 0 K", "program": "dft", "known_error": "In our tests of r²SCAN on semiconductors and insulators without moments, the bulk modulus was typically 6% from the measured one (167 crystals), and the shear modulus 4%, mostly too high (57)."}, "notes": ["The constants are the independent ones, in Voigt's notation, with x along a and y in the plane of a and b.", "The first three moduli are a polycrystal's, as Hill's means of Reuss's and Voigt's bounds, and they give the sound speeds and the Debye temperature. The hydrostatic bulk modulus is a single crystal's, in the limit of zero pressure. The minimum conductivity is Cahill's estimate of what vibrations alone would carry in the same solid fully disordered, at high temperature, and isn't the crystal's.", "An elastically stable crystal can still have unstable vibrations.", "The remaining notes are on the crystal's structure and ground state.", "In a wide-gap oxide of Ti, V, Nb, Ta, Mo or W, the gap in r²SCAN is typically 0 to 15% below the measured edge of absorption, by our tests."], "caution": "The crystal's structure or ground state is in some doubt; see the notes after the results.", "structure": {"cell": {"a": 5.299, "b": 5.711, "c": 5.496, "beta": 95.76}, "sites": [["La", "2e", 0, 0.2396, 0.25], ["Nb", "2f", 0.5, 0.69, 0.25], ["O", "4g", 0.2627, 0.0981, 0.6105], ["O", "4g", 0.275, 0.4393, 0.9834]], "relaxed_in": "r²SCAN", "starting_structure": "a calculated one from the Alexandria database"}, "values": {"bulk_modulus_GPa": 144, "shear_modulus_GPa": 56.8, "young_modulus_GPa": 151, "poisson_ratio": 0.33, "elastically_stable": true, "elastic_constants_GPa": {"C11": 262, "C12": 98.7, "C13": 126, "C22": 180, "C23": 95.0, "C33": 241, "C44": 61.0, "C55": 54.7, "C66": 55.0, "C15": 17.3, "C25": -7.2, "C35": -5.4, "C46": -12.2}, "density_g_per_cm3": 5.94, "hydrostatic_bulk_modulus_GPa": 140, "bulk_modulus_bounds_GPa": [140, 147], "shear_modulus_bounds_GPa": [55.3, 58.3], "universal_anisotropy_index": 0.32, "bulk_over_shear_modulus": 2.52, "young_moduli_along_x_y_z_GPa": [170, 128, 163], "linear_compressibilities_along_x_y_z_per_TPa": [1.48, 3.76, 1.9], "longitudinal_sound_speed_km_per_s": 6.08, "transverse_sound_speed_km_per_s": 3.09, "mean_sound_speed_km_per_s": 3.47, "debye_temperature_K": 430, "minimum_lattice_thermal_conductivity_W_per_m_K": 1.2}, "measured": ["Measured on LaNbO4 (C2/c): bulk modulus 111 GPa.", "Measured on LaNbO4 (monoclinic, C2/c): density 5.906 g/cm³ (powder, X-ray density, XRD unit cell)."], "ground_state": {"method": "r²SCAN", "program": "dft", "energy_above_hull_meV_per_atom": 7, "magnetic_order": "none"}, "notes_on_the_results": {"notes": ["The remaining notes are on the crystal's structure and ground state.", "The crystal lies 7 meV per atom above another structure of this formula, a measured one (COD 1525401) in space group C2/c."]}, "run_times": {"this_property": ["r²SCAN relaxation in a fixed cell for the elastic constants, 9 runs (12 atoms, 120 k-points): from 11 s (2 steps) to 26 s (6 steps) on 16 vCPUs (AMD EPYC), summing to 2.6 min."]}}